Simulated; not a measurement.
{"material": "amorphous Si₇₁Al₂₉ oxynitride with 5% N", "family": "silicate glasses and oxynitrides", "design": {"base": "Si", "second": "Al", "second_percent": 29, "third": null, "third_percent": 0, "fourth": null, "fourth_percent": 0, "nitrogen": 5}, "nominal_atomic_percent": {"Al": 10.32, "N": 3.22, "O": 61.19, "Si": 25.27}, "method": "One cell of this glass, which learned potentials quenched from the melt and DFT then relaxed. One cell's values scatter about the glass's. Springs kept the hot anions from pairing. So fast a quench leaves more disorder than a real glass has, and the composition may really crystallise or unmix. VASP then calculated the cells in r²SCAN+rVV10 at one k-point, without spin. A cell counts as relaxed if no force is over 0.15 eV/Å. A learned potential proposes how the ions follow a strain or a field, and directions in which it slides are pinned. That can leave one cell's modulus a fifth too high. The moduli are Voigt's averages, an upper bound. Neighbours are counted within 1.32 times the cation's usual distance to its three nearest anions, and their means are over the cations. The mean bond length averages each kind of bond's median. The formation energy is from the elements' crystals and molecules, whose runs had their own cutoff and k-meshes, with no correction. The electrons' responses are plain r²SCAN's. The spectrum is of independent electrons on a finer mesh, with the empty bands raised by HSE06's shift. Tauc's line is fitted where α is 30,000 to 200,000 per cm, and no gap is given where it ends well below the cells' lowest transitions. The index is at 633 nm, from ε∞ in a finite field, with that spectrum's dispersion.", "check_against_measurements": {"summary": "Against measurements on dense films and bulk glasses of oxides and oxynitrides, this method's mean error, and its root-mean-square error in a change, were: density 1% low and 5% (45 cases); Young's modulus 18% low and 21% (29 cases); index 1% high and 3% (34 cases); dielectric constant κ 3% low and 37% (76 cases); Tauc gap 13% low and 23% (31 cases, and 1 with no value). Over amorphous materials of all sorts, they were 1% high and 2% for 50 bond lengths, and 1% high and 13% for 53 coordination numbers. No formation energy or thermal conductivity was compared.", "properties": {"density": {"bar": "met", "least_change_taken_as_resolved": "12%"}, "Young's modulus": {"bar": "missed, with an error in a change of 21% (23% among films), against a bar of 11% and 64% for predicting no change", "least_change_taken_as_resolved": "26%"}, "refractive index": {"bar": "missed, with an error in a change of 4.1% among films, against a bar of 3.5% and 19% for predicting no change", "least_change_taken_as_resolved": "7%"}, "dielectric constant κ": {"bar": "missed, with an error in a change of 37% (45% among films), against a bar of 15% and 90% for predicting no change", "least_change_taken_as_resolved": "57%"}, "Tauc gap": {"bar": "missed, with an error in a change of 23%, against a bar of 9% and 39% for predicting no change", "least_change_taken_as_resolved": "26%"}, "mean bond length": {"bar": "missed, with an error in a change of 2.7% among films, against a bar of 2% and 22% for predicting no change", "least_change_taken_as_resolved": "4%"}, "mean coordination number": {"bar": "missed, with an error in a change of 13% (15% among films), against a bar of 10% and 69% for predicting no change", "least_change_taken_as_resolved": "17%"}}}, "atoms_in_the_cell": {"Al": 11, "N": 3, "O": 64, "Si": 26}, "density_g_per_cm3": 2.586, "youngs_modulus_gpa": 78.894, "mean_coordination": 4.108, "mean_bond_length_angstrom": 1.686, "formation_energy_ev_per_atom": -2.889, "static_dielectric_constant": 5.427, "refractive_index": 1.563, "tauc_gap_ev": 6.471, "bulk_modulus_gpa": 57.538, "shear_modulus_gpa": 31.024, "electronic_dielectric_constant": 2.411, "hse06_gap_between_levels_at_gamma_ev": 5.233, "failures": [], "structure_from_the_learned_potential": {"cubic_cell_side_angstrom": 11.037, "positions_angstrom": {"Al": [[0.546, 5.328, 8.89], [3.198, 1.026, 8.562], [9.853, 2.372, 5.191], [5.617, 6.101, 3.971], [3.09, 10.072, 3.392], [5.181, 5.34, 0.589], [1.238, 2.948, 5.139], [10.328, 8.283, 7.816], [3.32, 8.393, 0.733], [5.748, 10.793, 1.896], [6.943, 9.165, 8.245]], "N": [[4.556, 3.587, 0.309], [11.025, 6.564, 7.589], [9.87, 10.492, 3.769]], "O": [[8.628, 2.494, 4.014], [8.696, 1.031, 1.784], [0.373, 5.426, 10.574], [2.634, 7.033, 1.576], [4.597, 1.603, 9.458], [7.304, 7.907, 0.886], [9.663, 6.914, 0.606], [6.977, 2.832, 10.409], [10.254, 0.943, 8.437], [5.056, 9.269, 1.124], [1.671, 10.542, 4.207], [8.815, 7.912, 2.981], [3.765, 6.469, 7.766], [9.406, 9.548, 1.111], [2.694, 6.02, 3.966], [9.242, 4.251, 0.299], [4.842, 7.06, 0.075], [7.415, 3.398, 1.884], [4.28, 2.65, 2.797], [0.221, 2.419, 6.53], [2.164, 4.725, 8.79], [3.596, 8.534, 3.901], [4.61, 6.749, 5.444], [2.664, 10.038, 1.646], [3.645, 1.28, 6.924], [7.837, 10.649, 8.07], [10.94, 5.328, 2.182], [7.344, 9.978, 2.642], [10.485, 3.631, 8.501], [2.517, 4.308, 1.911], [11.014, 3.938, 4.482], [4.542, 0.081, 3.334], [8.316, 6.329, 6.061], [0.232, 9.118, 8.965], [2.616, 10.434, 8.523], [0.063, 6.45, 4.74], [2.57, 1.691, 1.077], [2.881, 2.838, 4.975], [2.006, 7.635, 5.913], [5.306, 2.166, 5.194], [6.285, 8.989, 9.805], [9.108, 0.691, 6.056], [6.856, 5.327, 0.242], [8.196, 2.326, 7.972], [8.947, 5.24, 3.796], [6.322, 7.641, 3.691], [1.698, 2.011, 8.78], [8.419, 5.119, 8.436], [0.246, 1.622, 4.316], [5.647, 0.979, 0.704], [8.381, 7.895, 8.146], [0.486, 0.42, 1.999], [1.855, 5.086, 6.3], [6.29, 6.185, 7.638], [10.15, 9.297, 6.377], [6.572, 4.864, 4.715], [8.887, 3.85, 6.141], [6.55, 1.273, 3.121], [5.64, 8.591, 7.18], [4.134, 3.936, 6.999], [2.47, 8.568, 10.318], [4.735, 5.642, 2.446], [7.874, 9.367, 5.097], [1.232, 10.885, 10.629]], "Si": [[1.765, 0.271, 1.009], [8.967, 10.567, 2.288], [7.881, 2.122, 2.691], [8.103, 5.012, 5.128], [5.078, 7.101, 7.075], [7.533, 8.621, 3.696], [7.882, 6.425, 7.614], [7.645, 3.95, 0.367], [10.56, 5.296, 3.743], [5.078, 1.64, 3.705], [8.956, 3.74, 7.829], [0.382, 0.199, 3.595], [3.443, 3.028, 1.45], [5.949, 8.268, 0.122], [3.035, 5.018, 7.509], [10.321, 5.432, 0.663], [5.435, 2.21, 10.675], [9.292, 10.151, 5.36], [1.629, 9.689, 9.532], [8.832, 8.025, 1.337], [3.03, 5.759, 2.412], [0.289, 2.143, 8.151], [0.879, 6.438, 6.165], [8.791, 0.817, 7.734], [3.997, 2.563, 6.108], [3.13, 7.341, 4.812]]}}, "structure_relaxed_by_dft": {"cubic_cell_side_angstrom": 11.035, "positions_angstrom": {"Al": [[0.536, 5.321, 8.88], [3.195, 1.027, 8.558], [9.854, 2.375, 5.19], [5.61, 6.087, 3.971], [3.093, 10.069, 3.394], [5.192, 5.338, 0.592], [1.236, 2.972, 5.149], [10.319, 8.274, 7.817], [3.322, 8.398, 0.738], [5.751, 10.797, 1.897], [6.949, 9.161, 8.241]], "N": [[4.569, 3.586, 0.317], [11.014, 6.556, 7.581], [9.868, 10.495, 3.772]], "O": [[8.626, 2.494, 4.016], [8.698, 1.031, 1.778], [0.376, 5.434, 10.564], [2.627, 7.05, 1.592], [4.586, 1.603, 9.457], [7.295, 7.902, 0.894], [9.648, 6.904, 0.606], [6.984, 2.825, 10.399], [10.26, 0.952, 8.437], [5.055, 9.271, 1.125], [1.669, 10.528, 4.205], [8.813, 7.91, 2.989], [3.754, 6.468, 7.763], [9.402, 9.543, 1.113], [2.717, 6.013, 3.969], [9.25, 4.24, 0.29], [4.834, 7.056, 0.083], [7.416, 3.403, 1.881], [4.28, 2.654, 2.802], [0.216, 2.443, 6.534], [2.15, 4.71, 8.77], [3.605, 8.536, 3.91], [4.613, 6.744, 5.451], [2.669, 10.037, 1.647], [3.66, 1.274, 6.924], [7.844, 10.641, 8.07], [10.936, 5.327, 2.178], [7.339, 9.976, 2.646], [10.485, 3.638, 8.508], [2.514, 4.313, 1.907], [10.999, 3.941, 4.482], [4.539, 0.083, 3.33], [8.296, 6.323, 6.056], [0.222, 9.11, 8.971], [2.599, 10.437, 8.509], [0.066, 6.457, 4.726], [2.58, 1.692, 1.075], [2.879, 2.828, 4.976], [2.005, 7.631, 5.912], [5.318, 2.169, 5.194], [6.287, 8.979, 9.8], [9.119, 0.695, 6.059], [6.864, 5.326, 0.227], [8.196, 2.325, 7.97], [8.931, 5.245, 3.789], [6.322, 7.625, 3.705], [1.709, 2.017, 8.778], [8.413, 5.115, 8.44], [0.258, 1.625, 4.332], [5.649, 0.975, 0.694], [8.383, 7.893, 8.143], [0.493, 0.431, 2.003], [1.852, 5.078, 6.279], [6.284, 6.18, 7.651], [10.145, 9.291, 6.382], [6.555, 4.843, 4.718], [8.888, 3.851, 6.14], [6.547, 1.272, 3.107], [5.645, 8.587, 7.177], [4.137, 3.939, 6.99], [2.48, 8.577, 10.316], [4.739, 5.642, 2.432], [7.863, 9.376, 5.101], [1.232, 10.884, 10.627]], "Si": [[1.77, 0.274, 1.01], [8.967, 10.566, 2.292], [7.883, 2.124, 2.689], [8.089, 5.001, 5.124], [5.074, 7.097, 7.08], [7.524, 8.618, 3.703], [7.878, 6.422, 7.615], [7.65, 3.946, 0.36], [10.546, 5.3, 3.737], [5.08, 1.638, 3.706], [8.955, 3.74, 7.83], [0.384, 0.204, 3.601], [3.447, 3.032, 1.451], [5.945, 8.264, 0.123], [3.029, 5.016, 7.497], [10.322, 5.428, 0.658], [5.437, 2.21, 10.668], [9.29, 10.15, 5.364], [1.623, 9.686, 9.528], [8.825, 8.019, 1.343], [3.03, 5.764, 2.408], [0.296, 2.154, 8.153], [0.871, 6.438, 6.16], [8.795, 0.815, 7.736], [4.004, 2.56, 6.105], [3.136, 7.34, 4.819]]}}, "run_times": ["melt and quench on the learned potential PET-MAD-S 1.6 (with VASP's single points, to correct its pressure), 6 runs (96 to 104 atoms): 5,359 to 6,690 s each on 4 vCPUs (AMD EPYC).", "r²SCAN+rVV10 relaxation in VASP, 6 runs (96 to 104 atoms): 336 to 793 s each on 16 vCPUs (AMD EPYC).", "r²SCAN response to a field in VASP, 4 runs (96 to 104 atoms): 1,276 to 1,580 s each on 16 vCPUs (AMD EPYC).", "r²SCAN response to a field in VASP (again, by damped steps, as the Born charges had missed their sum rule), 2 runs (101 atoms): 1,974 to 2,519 s each on 16 vCPUs (AMD EPYC).", "r²SCAN+rVV10 force constants in VASP, 4 runs (96 to 104 atoms): 388 to 665 s each on 16 vCPUs (AMD EPYC, Intel Xeon).", "r²SCAN+rVV10 elastic constants in VASP, 5 runs (96 to 104 atoms): 566 to 1,041 s each on 16 vCPUs (AMD EPYC, Intel Xeon).", "HSE06 levels in VASP, 4 runs (96 to 104 atoms): 95 to 304 s each on 16 vCPUs (AMD EPYC, Intel Xeon).", "r²SCAN optical spectrum in VASP, 4 runs (96 to 104 atoms): 477 to 867 s each on 16 vCPUs (AMD EPYC).", "r²SCAN+rVV10 elastic constants in VASP, with no result: 765 s on 16 vCPUs (AMD EPYC)."]}